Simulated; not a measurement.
{"formula": "La6NiRu2", "space_group": "C2/m", "property": "relaxed structure and formation energy", "method": {"name": "r²SCAN", "program": "dft", "known_error": "On alloys and other crystals with few anions or none in our tests, it missed measured formation enthalpies by 0.05 eV per atom and volumes by 1.5% on average. Its competing phases and elements may have used any of our builds. Put on one zero, their energies agreed within 0.13 meV per atom in nine of ten, but about one magnetic run in fifty ended in another state."}, "notes": ["A learned potential took the relaxation's first steps, and DFT finished it. No distortion of lower symmetry was looked for, except any that an order of spins or orbitals brings, so the crystal may be unstable against one.", "The hull is built from a list of measured and predicted phases of these elements, in the same method. Most of those were relaxed by a learned potential and then loosely by DFT, which in a few left the potential's cell as it was.", "In our tests the cohesive energies of 22 transition metals missed by 0.4 eV per atom on average, and a compound carries its elements' errors in proportion.", "The states at the Fermi level are averaged over about 0.1 eV.", "A label such as La1 counts that element's sites, in the structure's order.", "The formation energy is relative to double hcp La, ferromagnetic fcc Ni and hcp Ru.", "Our list of phases has no other structure of this formula, so none was compared."], "caution": "Some of these results are doubtful; see the notes after them.", "structure": {"cell": {"a": 17.151, "b": 4.232, "c": 7.837, "beta": 96.92}, "sites": [["La", "4i", 0.1655, 0, 0.0885], ["La", "4i", 0.1671, 0, 0.5755], ["La", "4i", 0.494, 0, 0.7528], ["Ni", "2a", 0, 0, 0], ["Ru", "4i", 0.3395, 0, 0.6732]], "relaxed_in": "r²SCAN", "before_relaxation": {"source": "a calculated one from the Alexandria database", "space_group": "C2/m", "cell": {"a": 17.284, "b": 4.223, "c": 7.862, "beta": 97.41}, "sites": [["La", "4i", 0.166, 0, 0.0877], ["La", "4i", 0.1677, 0, 0.5747], ["La", "4i", 0.4954, 0, 0.7529], ["Ni", "2a", 0, 0, 0], ["Ru", "4i", 0.3375, 0, 0.6747]]}}, "values": {"formation_energy_eV_per_atom": -0.245, "energy_above_hull_meV_per_atom": 41, "cohesive_energy_eV_per_atom": 4.78, "band_gap_eV": 0.0, "states_at_fermi_level_per_eV_per_atom": 0.85, "unenhanced_sommerfeld_coefficient_mJ_per_K2_per_mol_of_atoms": 2.01, "density_g_per_cm3": 6.44, "volume_Å3_per_atom": 31.37, "magnetic_order": "ferromagnetic", "kind_of_order_is_decided_in_this_method": false, "net_moment_μB_per_formula_unit": 0.75, "dimensions_of_bonding": 3, "is_polar": false, "nearest_neighbours_Å": {"La–Ru": 2.65, "La–Ni": 2.84}, "neighbours": {"La1": "2 Ru at 2.83 Å, 1 Ni at 2.84 Å and 6 La at 3.79 to 4.02 Å", "La2": "3 Ru (2 at 2.87 and 1 at 2.96 Å) and 12 La at 3.81 to 4.23 Å", "La3": "1 Ru at 2.65 Å, 2 Ni at 2.86 Å and 12 La at 3.79 to 4.26 Å", "Ni": "6 La (2 at 2.84 and 4 at 2.86 Å) [octahedron, angles 83 to 97°]", "Ru": "6 La at 2.65 to 2.96 Å [octahedron, uneven bonds, angles 82 to 97°]"}, "lowest_mixture_of_other_formulas": [{"formula": "La2Ru", "space_group": "Pnma", "share_of_atoms": 0.5, "formation_energy_eV_per_atom": -0.319, "structure_is_from": "OQMD"}, {"formula": "La4Ru", "space_group": "I4_1/amd", "share_of_atoms": 0.278, "formation_energy_eV_per_atom": -0.244, "structure_is_from": "Alexandria"}, {"formula": "LaNi", "space_group": "Cmcm", "share_of_atoms": 0.222, "formation_energy_eV_per_atom": -0.264, "structure_is_from": "the Materials Project"}], "energy_above_that_mixture_meV_per_atom": 41}, "notes_on_the_results": {"notes": ["The magnetic order is undecided, since the lowest states are too close to rank with confidence. DFT often gives a metal weak moments that the real one lacks, so this one's may not be real."]}, "run_times": {"relaxation_and_ground_state": ["The learned potential PET-OMat, first guess at the structure, which DFT may not use (9 atoms): 9 s on 4 vCPUs (AMD EPYC).", "r²SCAN single point, 2 runs (9 atoms): 15 s (120 k-points, light settings) and 44 s (36 k-points, spin-polarised) on 4 vCPUs (AMD EPYC).", "r²SCAN single point, 12 runs (9 atoms): from 11 s (360 k-points) to 59 s (360 k-points, spin-polarised) on 16 vCPUs (AMD EPYC), summing to 5.1 min.", "r²SCAN relaxation (9 atoms, 162 k-points, spin-polarised, 6 steps): 67 s on 16 vCPUs (AMD EPYC).", "r²SCAN single point with band energies (9 atoms, 360 k-points, bands at 225 k-points, spin-polarised): 68 s on 16 vCPUs (AMD EPYC).", "Together these used 2.0 vCPU-hours."]}}